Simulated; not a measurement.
{"formula": "Dy3Ga5O12", "space_group": "Ia-3d", "property": "relaxed structure and ground state", "method": {"name": "r²SCAN", "program": "our DFT code", "in_general": "The crystal is relaxed with density functional theory in our DFT code, a plane-wave PAW code, using r²SCAN, a meta-GGA functional, with spin. DFT starts from a learned potential's guess (PET-MAD or PET-OMat) where that lies near the starting structure, and from the starting structure too where the guess goes far. A few collinear magnetic orders are tried wherever a moment survives, and the relaxation keeps the starting symmetry unless such an order lowers it. All this is at 0 K, for perfectly ordered crystals, without zero-point energy, spin–orbit coupling, a Hubbard U or long-range dispersion forces.", "caveats": ["Holding 4f in the core leaves false steps in formation energy. Beyond La's own error against measurement, our sesquioxides in plain r²SCAN are bound too weakly by 0.4 eV for each Pr, 0.25 for Nd and 0.1 for Sm, and too strongly by up to 0.1 for Tb to Er and 0.2 for Tm.", "The steps are smaller in alloys. The energy above competing phases mostly cancels these steps. A frozen 4f shell overstates the lanthanides' contraction. In our r²SCAN tests against measured cells, insulators' volumes were typically 2% too large with Pr or Nd and 1 to 2% too small with Dy to Tm, against 0.5% too large with Y, La or Lu.", "Our PAW files hold the 4f electrons of Dy in the core, as those of a trivalent ion, so its 4f moments and levels are left out unless a method treats that shell by name."]}, "notes": ["Dy is calculated as trivalent, with its 4f electrons held in the core, so their moment and levels are left out. Its PAW file is pslibrary's, regenerated by Quantum ESPRESSO 7.5's atomic code with an added f projector that was set by agreement with VASP.", "Holding 4f in the core leaves false steps in formation energy. Beyond La's own error against measurement, our sesquioxides in plain r²SCAN are bound too weakly by 0.4 eV for each Pr, 0.25 for Nd and 0.1 for Sm, and too strongly by up to 0.1 for Tb to Er and 0.2 for Tm. Gd's and Lu's, with 4f in the valence, are 0.15 and 0.2 too weak on that scale. The steps are smaller in alloys. The energy above competing phases mostly cancels these steps. A frozen 4f shell overstates the lanthanides' contraction. In our r²SCAN tests against measured cells, insulators' volumes were typically 2% too large with Pr or Nd and 1 to 2% too small with Dy to Tm, against 0.5% too large with Y, La or Lu."], "values": {"volume_Å3_per_atom": 11.54, "density_g_per_cm3": 7.4, "band_gap_eV": 4.2, "least_direct_gap_eV": 4.2, "magnetic_order_without_4f_moments": "none"}, "structure": {"cell": {"a": 12.267}, "sites": [["Dy", "24c", 0.125, 0, 0.25], ["Ga", "16a", 0, 0, 0], ["Ga", "24d", 0.375, 0, 0.25], ["O", "96h", 0.0276, 0.0556, 0.6499]], "relaxed_in": "r²SCAN", "starting_structure": "a measured one from the Crystallography Open Database", "before_relaxation": {"space_group": "Ia-3d", "cell": {"a": 12.306}, "sites": [["Dy", "24c", 0.125, 0, 0.25], ["Ga", "16a", 0, 0, 0], ["Ga", "24d", 0.375, 0, 0.25], ["O", "96h", 0.0278, 0.0549, 0.6499]]}}, "measured": ["Measured at 300 K: a = 12.306 Å (Patzke et al., Zeitschrift für Kristallographie - New Crystal Structures 214, 143, 1999; COD 8101510). The relaxed volume is 0.9% smaller. In the measured cell, the relaxed fractional coordinates put every atom within 0.01 Å of its measured place."], "notes_on_the_results": {"notes": ["Relaxed Dy₃Ga₅O₁₂: space group Ia-3d, 80 atoms in the primitive cell, 11.54 Å³ per atom, 7.40 g/cm³", "Neighbours: Dy has 8 O (4 at 2.34 and 4 at 2.43 Å). Ga1 has 6 O at 1.99 Å [GaO₆ octahedron, angles 84 to 96°]. Ga2 has 4 O at 1.84 Å [GaO₄ tetrahedron, angles 99 to 115°]. O has 2 Ga at 1.84 and 1.99 Å (127° apart) and 2 Dy at 2.34 and 2.43 Å. The shortest Dy–Ga distance is 3.07 Å, Ga–Ga 3.43 Å and Dy–Dy 3.76 Å.", "Formation energy: −2.840 eV per atom, from hcp Dy (space group P6_3/mmc; taken without spin, though weak 5d moments would lower it by about 20 meV per atom), α-Ga (space group Cmce) and O₂ molecules.", "Magnetism: no moments survive from a start with parallel spins. Dy's 4f moment is left out, since its 4f electrons are held in the core.", "Band gap (r²SCAN): 4.20 eV, direct, at Γ."]}, "run_times": {"this_calculation": ["The learned potential PET-OMat, first guess at the structure, which DFT may not use (80 atoms): 10 s on 4 vCPUs (AMD EPYC).", "Our DFT code, r²SCAN single point, 2 runs (80 atoms): 19 s (4×4×4 k-mesh) and 21 s (3×3×3 k-mesh, spin-polarised) on 16 vCPUs (AMD EPYC).", "Our DFT code, r²SCAN relaxation (80 atoms, 3×3×3 k-mesh, 5 steps): 15 s on 16 vCPUs (AMD EPYC).", "Our DFT code, r²SCAN single point with band energies, 3 runs (80 atoms, 3×3×3 k-mesh): from 13 s to 36 s (both of those: bands at 8 k-points) on 16 vCPUs, summing to 70 s.", "Together these used 34 vCPU-minutes."]}}